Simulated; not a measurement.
{"series": "Permittivity and gap: a (001) superlattice of anatase TiO₂ and SiO₂, stress-free", "what_changes": "the number of planes of each", "about": "These values are gathered from the members' own records, and the series may have further members that aren't given here. A pair of members is compared in the methods that have both. The methods disagree on it if two put it in opposite orders, each by more than any stated margin, and it's otherwise too close to tell if one is within that margin. Signs are counted likewise. A percentage is null where the mean size is within the margin. Agreement between methods doesn't show that they're right.", "quantities": [{"quantity": "1000 over the mean static permittivity", "methods_and_checks": [{"for": ["TiO₂ alone"], "about": "DFT in VASP at 0 K, in small ordered cells, from structures that the learned potential PET-MAD proposed. Each functional has its own relaxations. A ferroelectric cell's permittivity is that of one frozen domain. So a dopant or strain that makes it more polar can lower it here, and yet raise it at room temperature, by bringing the Curie point nearer. No such permittivity has a check against measurements. Of the checks against measurements that bear on such cells, r²SCAN+rVV10 passed 1 and missed 2, as the members' records say."}, {"for": ["5 and 1", "3 and 1", "2 and 1", "1 and 1", "2 and 2"], "about": "DFT in VASP at 0 K, in small ordered cells, from structures that the learned potential PET-MAD proposed. Each functional has its own relaxations. A ferroelectric cell's permittivity is that of one frozen domain. So a dopant or strain that makes it more polar can lower it here, and yet raise it at room temperature, by bringing the Curie point nearer. No such permittivity has a check against measurements. Of the checks against measurements that bear on such cells, r²SCAN+rVV10 passed 1 and missed 2, as the members' records say. None was of a superlattice."}], "members": [{"member": "TiO₂ alone", "r²SCAN+rVV10": 21.0, "PBEsol": 19.3, "LDA": 22.4}, {"member": "5 and 1", "note": "Its own record lists a doubt.", "r²SCAN+rVV10": 31.8, "PBEsol": 31.2, "LDA": 36.1}, {"member": "3 and 1", "note": "By formal charges, its ions' shifts give a polarisation in µC/cm² of 2 in r²SCAN+rVV10, 1.8 in PBEsol and 1.9 in the LDA.", "r²SCAN+rVV10": 52.5, "PBEsol": 50.0, "LDA": 55.9}, {"member": "2 and 1", "r²SCAN+rVV10": 58.9, "PBEsol": 57.8, "LDA": 62.1}, {"member": "1 and 1", "r²SCAN+rVV10": 69.0, "PBEsol": 68.6, "LDA": 72.2}, {"member": "2 and 2", "r²SCAN+rVV10": 70.3, "PBEsol": 69.0, "LDA": 73.1}], "agreement": {"margin": 0.6, "all methods": {"on_each_member's_sign": {"agree": 6, "disagree": 0}, "on_each_pair's_order": {"agree": 14, "disagree": 0, "too_close_to_tell": 1}}, "PBEsol against r²SCAN+rVV10": {"on_each_member's_sign": {"agree": 6, "disagree": 0}, "on_each_pair's_order": {"agree": 14, "disagree": 0, "too_close_to_tell": 1}, "mean_difference": -1.27, "mean_absolute_difference_as_percent_of_the_mean_size": 2.5, "mean_absolute_difference_in_changes_between_members_as_percent_of_their_mean_size": 3.8}, "LDA against r²SCAN+rVV10": {"on_each_member's_sign": {"agree": 6, "disagree": 0}, "on_each_pair's_order": {"agree": 15, "disagree": 0}, "mean_difference": 3.05, "mean_absolute_difference_as_percent_of_the_mean_size": 6.0, "mean_absolute_difference_in_changes_between_members_as_percent_of_their_mean_size": 4.5}}}, {"quantity": "the gap, in eV", "methods_and_checks": [{"for": ["TiO₂ alone"], "about": "DFT in VASP at 0 K, in small ordered cells, from structures that the learned potential PET-MAD proposed. Each functional has its own relaxations, but for the hybrids and any G₀W₀, which are on the r²SCAN+rVV10 structures. Of the checks against measurements that bear on such cells, HSE06 passed 1 and missed none, as the members' records say."}, {"for": ["5 and 1", "3 and 1", "2 and 1", "1 and 1", "2 and 2"], "about": "DFT in VASP at 0 K, in small ordered cells, from structures that the learned potential PET-MAD proposed. Each functional has its own relaxations, but for the hybrids and any G₀W₀, which are on the r²SCAN+rVV10 structures. Of the checks against measurements that bear on such cells, HSE06 passed 1 and missed none, as the members' records say. None was of a superlattice."}], "members": [{"member": "TiO₂ alone", "r²SCAN+rVV10": 2.55, "PBEsol": 2.14, "LDA": 2.11, "HSE06": 3.69, "dielectric-dependent hybrid": 3.5, "G₀W₀": 3.91}, {"member": "5 and 1", "note": "Its own record lists a doubt.", "r²SCAN+rVV10": 2.1, "PBEsol": 1.74, "LDA": 1.76, "HSE06": 3.25, "dielectric-dependent hybrid": 3.19}, {"member": "3 and 1", "r²SCAN+rVV10": 2.45, "PBEsol": 2.13, "LDA": 2.12, "HSE06": 3.66, "dielectric-dependent hybrid": 3.69}, {"member": "2 and 1", "r²SCAN+rVV10": 2.5, "PBEsol": 2.17, "LDA": 2.17, "HSE06": 3.7, "dielectric-dependent hybrid": 3.8}, {"member": "1 and 1", "r²SCAN+rVV10": 2.45, "PBEsol": 2.15, "LDA": 2.16, "HSE06": 3.65, "dielectric-dependent hybrid": 3.94}, {"member": "2 and 2", "r²SCAN+rVV10": 2.59, "PBEsol": 2.22, "LDA": 2.19, "HSE06": 3.84, "dielectric-dependent hybrid": 4.15}], "agreement": {"margin": 0.02, "all methods": {"on_each_member's_sign": {"agree": 6, "disagree": 0}, "on_each_pair's_order": {"agree": 9, "disagree": 4, "too_close_to_tell": 2}}, "PBEsol against r²SCAN+rVV10": {"on_each_member's_sign": {"agree": 6, "disagree": 0}, "on_each_pair's_order": {"agree": 10, "disagree": 1, "too_close_to_tell": 4}, "mean_difference": -0.348, "mean_absolute_difference_as_percent_of_the_mean_size": 14.3, "mean_absolute_difference_in_changes_between_members_as_percent_of_their_mean_size": 26.1}, "LDA against r²SCAN+rVV10": {"on_each_member's_sign": {"agree": 6, "disagree": 0}, "on_each_pair's_order": {"agree": 9, "disagree": 2, "too_close_to_tell": 4}, "mean_difference": -0.355, "mean_absolute_difference_as_percent_of_the_mean_size": 14.5, "mean_absolute_difference_in_changes_between_members_as_percent_of_their_mean_size": 34.6}, "HSE06 against r²SCAN+rVV10": {"on_each_member's_sign": {"agree": 6, "disagree": 0}, "on_each_pair's_order": {"agree": 13, "disagree": 0, "too_close_to_tell": 2}, "mean_difference": 1.19, "mean_absolute_difference_as_percent_of_the_mean_size": 48.8, "mean_absolute_difference_in_changes_between_members_as_percent_of_their_mean_size": 26.1}, "dielectric-dependent hybrid against r²SCAN+rVV10": {"on_each_member's_sign": {"agree": 6, "disagree": 0}, "on_each_pair's_order": {"agree": 10, "disagree": 4, "too_close_to_tell": 1}, "mean_difference": 1.27, "mean_absolute_difference_as_percent_of_the_mean_size": 52.1, "mean_absolute_difference_in_changes_between_members_as_percent_of_their_mean_size": 153.9}}}, {"quantity": "1000 over the static permittivity normal to the layers", "methods_and_checks": ["DFT in VASP at 0 K, in small ordered cells, from structures that the learned potential PET-MAD proposed. Each functional has its own relaxations. A ferroelectric cell's permittivity is that of one frozen domain. So a dopant or strain that makes it more polar can lower it here, and yet raise it at room temperature, by bringing the Curie point nearer. No such permittivity has a check against measurements. Of the checks against measurements that bear on such cells, r²SCAN+rVV10 passed 1 and missed 2, as the members' records say. None was of a superlattice."], "members": [{"member": "5 and 1", "note": "Its own record lists a doubt.", "r²SCAN+rVV10": 53.4, "PBEsol": 51.6, "LDA": 54.4}, {"member": "3 and 1", "note": "By formal charges, its ions' shifts give a polarisation in µC/cm² of 2 in r²SCAN+rVV10, 1.8 in PBEsol and 1.9 in the LDA.", "r²SCAN+rVV10": 68.9, "PBEsol": 66.4, "LDA": 70.5}, {"member": "2 and 1", "r²SCAN+rVV10": 77.1, "PBEsol": 75.5, "LDA": 78.2}, {"member": "1 and 1", "r²SCAN+rVV10": 84.9, "PBEsol": 83.8, "LDA": 85.3}, {"member": "2 and 2", "r²SCAN+rVV10": 94.3, "PBEsol": 92.6, "LDA": 94.6}], "agreement": {"margin": 0.8, "all methods": {"on_each_member's_sign": {"agree": 5, "disagree": 0}, "on_each_pair's_order": {"agree": 10, "disagree": 0}}, "PBEsol against r²SCAN+rVV10": {"on_each_member's_sign": {"agree": 5, "disagree": 0}, "on_each_pair's_order": {"agree": 10, "disagree": 0}, "mean_difference": -1.74, "mean_absolute_difference_as_percent_of_the_mean_size": 2.3, "mean_absolute_difference_in_changes_between_members_as_percent_of_their_mean_size": 3.1}, "LDA against r²SCAN+rVV10": {"on_each_member's_sign": {"agree": 5, "disagree": 0}, "on_each_pair's_order": {"agree": 10, "disagree": 0}, "mean_difference": 0.88, "mean_absolute_difference_as_percent_of_the_mean_size": 1.2, "mean_absolute_difference_in_changes_between_members_as_percent_of_their_mean_size": 3.4}}}, {"quantity": "the permittivity between fields of ±1 MV/cm normal to the layers", "methods_and_checks": ["DFT in VASP at 0 K, in small ordered cells, from structures that the learned potential PET-MAD proposed. Each functional has its own relaxations. Of the checks against measurements that bear on such cells, r²SCAN+rVV10 passed none and missed 1, as the members' records say. None was of a superlattice."], "members": [{"member": "5 and 1", "note": "Its own record lists a doubt.", "r²SCAN+rVV10": 18.7, "PBEsol": 19.4, "LDA": 18.4}, {"member": "3 and 1", "r²SCAN+rVV10": 14.5, "PBEsol": 15.0, "LDA": 14.2}, {"member": "2 and 1", "r²SCAN+rVV10": 13.0, "PBEsol": 13.2, "LDA": 12.8}, {"member": "1 and 1", "r²SCAN+rVV10": 11.8, "PBEsol": 11.9, "LDA": 11.7}, {"member": "2 and 2", "r²SCAN+rVV10": 10.6, "PBEsol": 10.8, "LDA": 10.6}], "agreement": {"margin": 0.6, "all methods": {"on_each_member's_sign": {"agree": 5, "disagree": 0}, "on_each_pair's_order": {"agree": 10, "disagree": 0}}, "PBEsol against r²SCAN+rVV10": {"on_each_member's_sign": {"agree": 5, "disagree": 0}, "on_each_pair's_order": {"agree": 10, "disagree": 0}, "mean_difference": 0.34, "mean_absolute_difference_as_percent_of_the_mean_size": 2.5, "mean_absolute_difference_in_changes_between_members_as_percent_of_their_mean_size": 7.9}, "LDA against r²SCAN+rVV10": {"on_each_member's_sign": {"agree": 5, "disagree": 0}, "on_each_pair's_order": {"agree": 10, "disagree": 0}, "mean_difference": -0.18, "mean_absolute_difference_as_percent_of_the_mean_size": 1.3, "mean_absolute_difference_in_changes_between_members_as_percent_of_their_mean_size": 4.2}}}]}